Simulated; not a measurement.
{"formula": "AcMo(BO3)2", "space_group": "R-3", "property": "effective masses", "method": {"name": "r²SCAN+U without spin–orbit coupling or phonons, as the bare bands' conductivity masses, averaged over each edge's carriers at 300 K", "program": "The DFT code and BoltzTraP2 26.3.1", "known_error": "We have no test on magnets, whose masses depend strongly on the functional and the U."}, "notes": ["A carrier's mass is the harmonic mean over directions.", "The distance to the next band is the least at one k-point, among the states within 0.1 eV of the edge.", "A density-of-states mass is that of one band with both spins which would hold as many carriers.", "Spin–orbit coupling on its heavy atoms can change the masses markedly.", "The moments are held in their order, which a real crystal may have lost at 300 K. Another order, even of nearly the same energy, can halve or double a heavy mass.", "These masses can depend strongly on the U, and with the same U two codes differed by a quarter in one of our tests. Real carriers in such a crystal may hop as small polarons, which are left out.", "Coordinates of k are in the reciprocal axes of the conventional cell.", "The remaining notes are on the crystal's structure and ground state.", "The gap in r²SCAN+U may be too narrow, but a U on Mo or W can also open a gap in a crystal that is really a metal.", "r²SCAN+U can choose the wrong magnetic order, or give one to a crystal that really has none."], "caution": "Some of these results are doubtful; see the notes after them.", "values": {"electron_mass_mₑ": 1.5, "electron_masses_by_direction_mₑ": {"in the ab plane": 1.3, "along c": 1.8}, "electron_density_of_states_mass_mₑ": 2.6, "effective_density_of_conduction_states_at_300_K_per_cm3": 1.1e+20, "conduction_bottom_at": "zone-boundary point k = (0, 0.5, 1)", "distance_to_the_next_conduction_band_of_its_spin_eV": 0.81, "distance_to_the_conduction_bottom_of_the_other_spin_eV": 0.17, "hole_mass_mₑ": 2.6, "hole_masses_by_direction_mₑ": {"in the ab plane": 2.6, "along c": 2.6}, "hole_density_of_states_mass_mₑ": 3.9, "effective_density_of_valence_states_at_300_K_per_cm3": 2e+20, "valence_top_at": "zone-boundary point k = (0.5, 0, 0.5)", "distance_to_the_next_valence_band_of_its_spin_eV": 0.09, "distance_to_the_valence_top_of_the_other_spin_eV": 1.59}, "structure": {"cell": {"a": 5.048, "c": 16.923}, "sites": [["Ac", "3a", 0, 0, 0], ["Mo", "3b", 0, 0, 0.5], ["B", "6c", 0, 0, 0.239], ["O", "18f", 0.0401, 0.422, 0.909]], "relaxed_in": "r²SCAN+U (U = 2.7 eV on Mo)", "starting_structure": "a calculated one from the Alexandria database"}, "ground_state": {"method": "r²SCAN+U", "program": "dft", "energy_above_hull_meV_per_atom": 26, "magnetic_order": "ferromagnetic", "kind_of_order_is_decided_in_this_method": false}, "notes_on_the_results": {"notes": ["HSE06 puts the conduction bottom in the other spin, so the electrons' masses may differ from these.", "The remaining notes are on the crystal's structure and ground state.", "The magnetic order is undecided, since the lowest states are too close to rank with confidence.", "The gap depends on the order: in r²SCAN+U and on the same k-points, another state, with opposed spins and no net moment, has a gap that is 0.22 eV wider."]}, "run_times": {"this_property": ["r²SCAN+U single point with band energies, 5 runs (10 atoms, 400 k-points, spin-polarised): from 17 s (bands at 78 k-points) to 38 s (bands at 298 k-points) on 16 vCPUs (Intel Xeon), summing to 2.4 min.", "BoltzTraP2, band interpolation and Boltzmann transport (10 atoms, 5 bands, 596 irreducible k-points): 11 s on 4 vCPUs (Intel Xeon).", "Together these used 39 vCPU-minutes."]}}